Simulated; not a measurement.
{"property": "core-level binding energies and their shifts (XPS)", "surface": "bare α-Al₂O₃(0001)", "species": "Ti(OMe)4 (tetramethoxotitanium), adsorbed whole. Its Ti is bonded to 3 O of the surface; 3 of its O are each bonded to 1 Al of the surface.", "structure_from": "r²SCAN+rVV10 in our DFT code relaxed it, after a search with a learned potential. It's the lowest structure found in which the adsorbate stays whole, and its reactions, which may lead lower, weren't searched for. In that functional it lies at -5.47 eV from the clean slab and the free adsorbate.", "series": ["Core levels after adsorption of compounds of Ti on bare α-Al₂O₃(0001), changing the ligands", "Core levels after adsorption of Ti(OMe)4 on bare oxides, changing the oxide", "Core levels after adsorption of Ti(OMe)4 on α-Al₂O₃(0001), changing how the surface is ended"], "slab": "The slab was cut from the bulk crystal, with 4 Al–O₃–Al layers, of which the lowest is held. Its back is bare and relaxed. Here its cell has 56 Al, 88 O, Ti, 4 C and 12 H in all, on 1.37 nm², which makes 0.73 of the added species per nm².", "definition": "A binding energy is the energy that takes one electron out of that atom's core shell, with the other electrons relaxed and the nuclei held, as in the main line of an X-ray photoelectron spectrum (XPS). It counts from the clean face's vacuum level, with the substrate's own lines held where they are on the clean face, as spectra are aligned in practice. A measured spectrum counts from the sample's Fermi level, and so lies several eV lower, so it's the distances between the lines here, the substrate's included, that compare with one. A shift is this line less the other, so that a positive one is a higher binding energy. Its initial-state part is the change in the depth of the shell's Kohn–Sham level without a hole, and its final-state part is the rest, which is negative where the hole is better screened. Satellites, multiplets and vibrations are left out.", "method": "Plane-wave PAW DFT in VASP 6.6.1, in r²SCAN, HSE06 and PBEsol, all on that one structure, with a cutoff of 450 eV, real-space projectors, Gaussian smearing of 0.05 eV, the Γ point, and the Coulomb kernel cut off across the vacuum. The PAW files are Al_GW, O, Ti_sv, C and H. Each energy is the difference of two self-consistent total energies, with and without the hole (ΔSCF). The hole is spherical and has no spin, and the rest of the core is frozen. The runs have no spin. The electron leaves the slab. Our own classical correction turns the thin slab, with a hole in every cell, into a thick solid with one hole. It treats the hole as a charge in a layered dielectric (after Komsa and Pasquarello, Phys. Rev. Lett. 110, 095505, 2013), whose permittivity is the slab's own answer to a field in r²SCAN. With a hole the bands' fillings are held, with few or no empty bands, so VASP's warnings of too few bands and of their order are expected. The energy is minimised until a step gains under 3 meV, or for at most 16 steps (twice, if those still gain over 30), in PBEsol from the ground state's orbitals, and then in each other functional from the last one's. That aims at the state which grows out of the ground state, though where the hole pulls an empty level down, electrons can drift into it. Charges are Bader's, from critic2, and count the hole's own. They're only a rough guide to a shift, since a hole makes its atom's basin swell, and the border between two atoms of one element moves easily. So a species' gain of Bader electrons overstates what the hole draws from the slab, most of all where its atom is bonded to the surface. A bond here is a distance within about 0.4 Å of the sum of two covalent radii.", "scale": "The calculation gives only differences, so each functional is made to match one measured line of each element, which no shift depends on: Ti 2p3/2 at 453.8 eV from the Fermi level in titanium (as given by the X-Ray Data Booklet), with HSE06 made to match r²SCAN on TiCl4 gas instead; O 1s at 539.9 eV in H2O gas (as given by Ozaki et al., 2016); C 1s at 290.84 eV in CH4 gas (as given by Wang and Chong, 2025); Al 2p3/2 at 72.7 eV from the Fermi level in aluminium (as given by Preobrajenski et al., 2021), with HSE06 made to match r²SCAN on AlCl3 gas instead. ", "known_errors": "Our lab check was on OH, water and small molecules on oxides, half of them on TiO₂. r²SCAN missed 14 measured shifts between two lines of one element in one sample by 0.30 eV on average, or 11% of their mean size (HSE06 by 0.31 eV and PBEsol by 0.29 eV), and by 1.1 at most, and had the right sign in 14 of the 14 of 0.2 eV or more. It missed 4 distances between lines of unlike elements by 0.34 eV on average, or 0.16% (HSE06 by 0.26 eV and PBEsol by 0.53 eV), and by 0.5 at most. That met our own marks. It had no case like this one, with such a species on this sort of substrate, so these values' errors may be larger. A transition metal's own line in a compound is less sure: r²SCAN missed 6 measured shifts of Ti, Cr, Fe and Co between gases by 0.45 eV on average, or 18% (HSE06 by 0.30 eV). The scale of Ti and Al is set in a metallic crystal, and carries over to other materials less well. On such scales r²SCAN's binding energies of gases were off from measurements by -0.1 to +0.1 eV for Sn, -1.2 to -0.3 eV for Ti, -1.1 to -0.3 eV for Cr, +0.3 to +0.4 eV for Fe and +0.2 to +0.9 eV for Co (at most 0.3%), and no other element was tested. A distance between such a line and another element's has that error too, and shifts between like compounds should be surer. On the molecules by which we chose the PAW files, r²SCAN's shifts differed on average from those of all-electron PySCF, whose whole core relaxes, by 0.09 eV for Ti (3%; 3 molecules; 0.10 eV in the final-state part alone), 0.03 eV for O (2%; 8 molecules; 0.05 eV in the final-state part alone), 0.05 eV for C (1%; 10 molecules; 0.03 eV in the final-state part alone) and 0.15 eV for Al (6%; 6 molecules; 0.09 eV in the final-state part alone). In tests on a few insulators and semiconductors, a line moved by 0.03 eV on average and 0.16 at most with the holes twice as far apart, at the same coverage (21 holes, in PBEsol); by 0.03 eV on average and 0.10 at most with a thicker slab (9 holes, in PBEsol); by 0.01 eV on average and 0.08 at most with a finer k-mesh (15 holes, in PBEsol); by 0.03 eV on average and 0.13 at most with a cutoff of 600 eV and exact projectors (9 holes, in r²SCAN). Between our thin slabs of one compound, the distance of the substrate's own lines from each other varies by up to about 0.4 eV (0.7 in SrTiO₃). No shift of a surface species from a free molecule was checked against measurements, and such a one also has the error of the face's vacuum level. The lines are for this coverage, and include the field of the species in the other cells. In three PBEsol tests outside metals, a quarter of the coverage moved a line by 0.14 to 0.37 eV, or 14 to 27% of the species' change to the vacuum level. A line also depends on its structure: bonds 0.02 Å shorter moved one molecule's Hf 4f by 0.22 eV.", "substrate": {"about": "Its own lines are of a hole on one atom near the clean slab's middle, which is only 3 Å under its outermost atoms, moved by their initial-state shifts to the mean of that element's atoms there.", "binding_energy_eV": {"Al 2p3/2": {"r²SCAN": 78.69, "HSE06": 78.57, "PBEsol": 78.47}, "O 1s": {"r²SCAN": 535.34, "HSE06": 535.24, "PBEsol": 535.46}}, "electronic_permittivity_in_the_slab's_middle_in_r²SCAN": 3.2, "change_of_the_vacuum_level_from_the_clean_face's_in_r²SCAN_eV": -0.78}, "lines": [{"line": "Ti 2p3/2", "atom": "Ti1", "which_is": "Ti in Ti(OMe)4, bonded to 4 O, and to 3 O of the surface", "atoms_like_it_with_itself": 1, "bond_lengths_ang": {"O": [1.84, 2.03, 2.04, 2.05], "surface O": [2.16, 2.21, 2.23]}, "height_over_the_clean_face's_outermost_heavy_atom_ang": 1.6, "rerun": "So r²SCAN and HSE06 were run again from r²SCAN's own ground state, which stops sooner, with less of that transfer, and those are the values here. Where a transfer is real, the first value may be the better one. PBEsol's correction for the images takes the new dipole too. At first r²SCAN gave 463.36 eV.", "doubt": "Its energy was slow to settle, probably as electrons drifted into a level that the hole pulls down. So every functional's value may include some or all of that transfer, and a measured line may be split, or lie higher. ", "binding_energy_eV": {"r²SCAN": 463.49, "HSE06": 463.8, "PBEsol": 463.05}, "shifts": [{"from": "free Ti(OMe)4's Ti bonded to 4 O", "eV": {"r²SCAN": 0.84, "HSE06": 0.97, "PBEsol": 0.74}, "initial-state_part_in_r²SCAN_eV": 2.53, "final-state_part_in_r²SCAN_eV": -1.69}], "in_r²SCAN": {"bader_charge_without_and_with_the_hole_e": [2.3, 2.03], "species'_gain_of_bader_electrons_with_the_hole": 0.54, "correction_for_the_hole's_images_already_included_eV": 2.43}}, {"line": "O 1s", "atom": "O2", "which_is": "O in Ti(OMe)4, bonded to C and Ti, and to Al of the surface", "atoms_like_it_with_itself": 3, "bond_lengths_ang": {"C": [1.42], "Ti": [2.04], "surface Al": [1.8]}, "height_over_the_clean_face's_outermost_heavy_atom_ang": 1.9, "binding_energy_eV": {"r²SCAN": 537.48, "HSE06": 537.49, "PBEsol": 537.58}, "shifts": [{"from": "the substrate's own line", "eV": {"r²SCAN": 2.14, "HSE06": 2.26, "PBEsol": 2.12}, "initial-state_part_in_r²SCAN_eV": 2.01, "final-state_part_in_r²SCAN_eV": 0.13}, {"from": "free Ti(OMe)4's O bonded to C and Ti", "eV": {"r²SCAN": 0.58, "HSE06": 0.58, "PBEsol": 0.58}, "initial-state_part_in_r²SCAN_eV": 1.28, "final-state_part_in_r²SCAN_eV": -0.7}], "in_r²SCAN": {"bader_charge_without_and_with_the_hole_e": [-1.29, -0.77], "species'_gain_of_bader_electrons_with_the_hole": 0.19, "range_of_the_like_atoms'_initial-state_shifts_from_this_one_eV": [-0.01, 0.04], "correction_for_the_hole's_images_already_included_eV": 2.48}}, {"line": "C 1s", "atom": "C3", "which_is": "C in Ti(OMe)4, bonded to 3 H and O", "atoms_like_it_with_itself": 4, "bond_lengths_ang": {"H": [1.09, 1.09, 1.09], "O": [1.43]}, "height_over_the_clean_face's_outermost_heavy_atom_ang": 2.9, "binding_energy_eV": {"r²SCAN": 291.74, "HSE06": 291.77, "PBEsol": 291.66}, "shifts": [{"from": "free Ti(OMe)4's C bonded to 3 H and O", "eV": {"r²SCAN": -0.21, "HSE06": -0.22, "PBEsol": -0.23}, "initial-state_part_in_r²SCAN_eV": 0.67, "final-state_part_in_r²SCAN_eV": -0.88}], "in_r²SCAN": {"bader_charge_without_and_with_the_hole_e": [0.47, -0.58], "species'_gain_of_bader_electrons_with_the_hole": 0.16, "range_of_the_like_atoms'_initial-state_shifts_from_this_one_eV": [-0.02, 0.14], "correction_for_the_hole's_images_already_included_eV": 2.57}}, {"line": "O 1s", "atom": "O4", "which_is": "O in Ti(OMe)4, bonded to C and Ti", "atoms_like_it_with_itself": 1, "bond_lengths_ang": {"C": [1.4], "Ti": [1.84]}, "height_over_the_clean_face's_outermost_heavy_atom_ang": 3.4, "binding_energy_eV": {"r²SCAN": 536.4, "HSE06": 536.41, "PBEsol": 536.56}, "shifts": [{"from": "the substrate's own line", "eV": {"r²SCAN": 1.06, "HSE06": 1.17, "PBEsol": 1.1}, "initial-state_part_in_r²SCAN_eV": 1.41, "final-state_part_in_r²SCAN_eV": -0.35}, {"from": "free Ti(OMe)4's O bonded to C and Ti", "eV": {"r²SCAN": -0.49, "HSE06": -0.51, "PBEsol": -0.44}, "initial-state_part_in_r²SCAN_eV": 0.68, "final-state_part_in_r²SCAN_eV": -1.17}], "in_r²SCAN": {"bader_charge_without_and_with_the_hole_e": [-1.1, -0.69], "species'_gain_of_bader_electrons_with_the_hole": 0.29, "correction_for_the_hole's_images_already_included_eV": 2.58}}, {"line": "O 1s", "atom": "O5", "which_is": "surface O bonded to 3 Al, and to Ti of the species", "atoms_like_it_with_itself": 3, "bond_lengths_ang": {"Al": [1.78, 1.85, 1.97], "species Ti": [2.21]}, "height_over_the_clean_face's_outermost_heavy_atom_ang": -0.1, "binding_energy_eV": {"r²SCAN": 535.84, "HSE06": 535.81, "PBEsol": 535.95}, "shifts": [{"from": "the substrate's own line", "eV": {"r²SCAN": 0.5, "HSE06": 0.58, "PBEsol": 0.49}, "initial-state_part_in_r²SCAN_eV": 0.56, "final-state_part_in_r²SCAN_eV": -0.06}], "in_r²SCAN": {"bader_charge_without_and_with_the_hole_e": [-1.58, -0.93], "range_of_the_like_atoms'_initial-state_shifts_from_this_one_eV": [-0.04, 0.18], "correction_for_the_hole's_images_already_included_eV": 2.3}}, {"line": "Al 2p3/2", "atom": "Al6", "which_is": "surface Al bonded to 3 O, and to O of the species", "atoms_like_it_with_itself": 3, "bond_lengths_ang": {"O": [1.71, 1.71, 1.78], "species O": [1.81]}, "height_over_the_clean_face's_outermost_heavy_atom_ang": 0.3, "binding_energy_eV": {"r²SCAN": 78.55, "HSE06": 78.5, "PBEsol": 78.43}, "shifts": [{"from": "the substrate's own line", "eV": {"r²SCAN": -0.14, "HSE06": -0.07, "PBEsol": -0.04}, "initial-state_part_in_r²SCAN_eV": -0.42, "final-state_part_in_r²SCAN_eV": 0.28}], "in_r²SCAN": {"bader_charge_without_and_with_the_hole_e": [2.48, 2.96], "range_of_the_like_atoms'_initial-state_shifts_from_this_one_eV": [-0.06, 0.02], "correction_for_the_hole's_images_already_included_eV": 2.3}}], "agreement_of_the_functionals": {"shifts_whose_sign_they_agree_on": 7, "shifts_whose_sign_they_disagree_on": 0, "other_shifts_within_0.1_eV_of_zero_in_one_or_more": 1, "their_mean_span": "0.09 eV, or 13% of the shifts' mean size"}, "clean_face's_top_atoms'_binding_energies_in_r²SCAN_eV": ["Al bonded to 3 O, 0.0 Å deep: 79.04", "O bonded to 3 Al, 0.1 Å deep: 535.48", "Al bonded to 6 O, 1.0 Å deep: 78.19", "Al bonded to 6 O, 1.3 Å deep: 78.65"], "structure": {"about": "In Å, with z along the outward normal. The atoms with lines are numbered, and the rest of the species and the slab's nearest atoms follow.", "cell_ang": [[12.576, 0.0, 0.0], [-6.288, 10.891, 0.0], [0.0, 0.0, 22.0]], "atoms": ["Ti1 0.00 0.00 0.00", "O2 -0.45 -1.96 0.34", "C3 -2.54 1.04 1.32", "O4 0.00 0.01 1.84", "O5 -0.22 1.43 -1.68", "Al6 -1.84 2.04 -1.26", "O -1.52 1.29 0.36", "H -2.15 1.22 2.32", "H -3.39 1.70 1.12", "H -2.88 0.00 1.25", "C 0.15 -2.79 1.32", "H 1.20 -2.53 1.46", "H 0.10 -3.83 0.98", "H -0.38 -2.69 2.27", "C 2.12 1.90 1.15", "O 1.89 0.72 0.37", "H 2.83 1.67 1.95", "H 1.18 2.24 1.60", "H 2.52 2.68 0.50", "C 0.86 -0.18 2.92", "H 0.94 0.74 3.51", "H 1.87 -0.47 2.60", "H 0.46 -0.96 3.58", "O -2.09 3.68 -1.71", "O -3.11 1.04 -1.81", "Al -0.90 -2.58 -1.28", "Al 2.66 0.56 -1.26", "Al 0.88 2.58 -2.61", "Al -0.04 0.01 -3.03", "O 1.30 -0.54 -1.64", "O -1.16 -0.87 -1.69", "O 2.41 2.15 -1.83", "O 1.14 1.14 -3.90", "O 0.61 -3.18 -1.81", "O -0.52 3.05 -3.85", "O 0.48 4.09 -1.71", "O -1.61 0.45 -3.90", "Al -2.72 -0.49 -2.61", "Al -3.60 4.13 -2.57", "O 3.34 4.60 -1.73", "O -4.74 3.04 -1.71", "O -3.36 2.72 -3.89", "Al -0.93 4.64 -2.84", "Al -4.52 1.57 -2.88", "O -2.19 -3.62 -1.72", "O 4.19 -0.05 -1.71", "O -0.31 -5.59 -1.71"]}, "run_times": ["the ground state of a slab in VASP, in PBEsol and then r²SCAN and then HSE06, with its answer to a field (161 atoms): 1,581 s on 16 vCPUs (AMD EPYC).", "a core hole of a slab in VASP, in PBEsol and then r²SCAN and then HSE06, 6 runs (161 atoms): 941 to 1,909 s each on 16 vCPUs (AMD EPYC, Intel Xeon).", "a core hole of a slab in VASP, in r²SCAN and then HSE06 (161 atoms): 1,684 s on 16 vCPUs (Intel Xeon)."]}